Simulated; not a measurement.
{"formula": "BaMg30MnO32", "space_group": "P4/mmm", "property": "orbital make-up of the electronic states", "method": {"name": "r²SCAN+U (U = 1.7 eV on Mn), with Löwdin's projections of the states", "program": "our DFT code", "known_error": "In our tests on eleven compounds of Cr to Ni, VASP's U, which acts on other orbitals than our DFT code's, gave the d states 1 to 9 points more of the valence edge, in one made the lowest empty state another band's, and moved the d states' centre up by up to 0.4 eV and the anion's p down by up to 0.6 in the five where those were compared, while another choice of orbitals often changes a share by 10 to 60% of itself."}, "notes": ["Our DFT code projects the states on free atoms' orbitals, made orthogonal by Löwdin's method, and our own script averages over energy, so counts and shares are approximate.", "A shell's centre is the mean energy of the middle 80% of its filled states, over all its element's atoms, and its marks are the means around their 10% and 90% points. Its count includes its share of the bonds, so a formally empty shell has one too.", "What a shell has below the lowest energy that is counted, as in the 2s bands of N, O and F, is left out, so its count can be short.", "Energies are from the valence-band top, and states are counted down to −12 eV, or −17 for Ba 5p. A shell may have gaps between its marks, so its centre is a mean and needn't be a level. Weight in a distant band can pull a mark far out, and the centre too.", "The U lowers the filled states of the shell that it acts on and raises the empty ones, so these figures depend on its size.", "The shares of the highest filled and the lowest empty state are means over any states that are degenerate with them. Those within 0.3 eV can differ, since a flatter band nearby can outweigh that state.", "The empty d shell of Ba is projected on for the shares, and not for the counts.", "The d shell of Ba is wide enough to take in part of the neighbours' states, so its weight in the filled states can be too high.", "These states are calculated without spin–orbit coupling, which would split Ba 5p.", "The remaining notes are on the crystal's structure and ground state.", "In our tests on oxides of divalent Mn or Ni, the gap in r²SCAN with a U was mostly too narrow, by up to 1.8 eV.", "r²SCAN+U can choose the wrong magnetic order, or give one to a crystal that really has none."], "caution": "Some of these results are doubtful; see the notes after them.", "structure": {"cell": {"a": 8.559, "c": 8.562}, "sites": [["Ba", "1a", 0, 0, 0], ["Mg", "1b", 0, 0, 0.5], ["Mg", "1d", 0.5, 0.5, 0.5], ["Mg", "2e", 0, 0.5, 0.5], ["Mg", "2f", 0, 0.5, 0], ["Mg", "4j", 0.2562, 0.2562, 0], ["Mg", "4k", 0.2507, 0.2507, 0.5], ["Mg", "8s", 0.2572, 0, 0.2573], ["Mg", "8t", 0.2498, 0.5, 0.2519], ["Mn", "1c", 0.5, 0.5, 0], ["O", "2g", 0, 0, 0.2786], ["O", "2h", 0.5, 0.5, 0.2579], ["O", "4i", 0, 0.5, 0.2565], ["O", "4l", 0.2781, 0, 0], ["O", "4m", 0.2553, 0, 0.5], ["O", "4n", 0.2486, 0.5, 0], ["O", "4o", 0.2507, 0.5, 0.5], ["O", "8r", 0.2498, 0.2498, 0.2496]], "relaxed_in": "r²SCAN+U (U = 1.7 eV on Mn)", "starting_structure": "a calculated one from the Materials Project"}, "values": {"filled_shells": {"Ba 5p": {"electrons_per_atom": 5.6, "centre_eV": -10.69, "lower_mark_eV": -11.2, "upper_mark_eV": -3.8}, "Mn 3d": {"electrons_per_atom": 5.2, "centre_eV": -2.61, "lower_mark_eV": -5.4, "upper_mark_eV": -0.2}, "O 2p": {"electrons_per_atom": 5.5, "centre_eV": -3.75, "lower_mark_eV": -5.7, "upper_mark_eV": -2.4}}, "shares_within_0.3_eV_of_the_valence_band_top_percent": {"Mn 3d": 52, "O 2p": 44, "the rest": 4}, "shares_within_0.3_eV_of_the_conduction_band_bottom_percent": {"O 2p": 3, "the rest": 97}, "shares_of_the_highest_filled_state_percent": {"Mn 3d": 52, "O 2p": 45, "the rest": 3}, "shares_of_the_lowest_empty_state_percent": {"the rest": 100}, "other_spins_edge_below_the_valence_band_top_eV": 1.67, "other_spins_edge_above_the_conduction_band_bottom_eV": 0.06, "top_and_bottom_have_opposite_spins": false}, "ground_state": {"method": "r²SCAN+U", "program": "our DFT code", "energy_above_hull_meV_per_atom": 90, "magnetic_order": "ferromagnetic", "kind_of_order_is_decided_in_this_method": false}, "notes_on_the_results": {"notes": ["The highest energy at which Ba 5p holds most of the states is −11.17 eV, and the next band begins 4.60 eV above that.", "The rest of the states lies in shells that aren't named, such as most elements' outer s, or in no orbital, as between the atoms. At the conduction-band bottom it is so large that the named shells are a poor description. Most metals' empty p shells aren't projected on, so their neighbours' counts and shares take in part of that weight.", "The remaining notes are on the crystal's structure and ground state.", "The magnetic order is undecided, since the lowest states are too close to rank with confidence. The spins lie 8.6 Å or more apart and hardly couple, so they would be paramagnetic at all but the lowest temperatures."]}, "run_times": {"this_property": ["Our DFT code, r²SCAN+U single point with density of states, 2 runs (64 atoms, 3×3×3 k-mesh, 7×7×7 k-mesh for the density of states, spin-polarised): 2.9 to 4.8 min each on 16 vCPUs (Intel Xeon).", "Of these, the runs added for the analysis of the shells (methods run: r²SCAN+U) used 46 vCPU-minutes.", "Of these, the runs added for the analysis of the band edges (methods run: r²SCAN+U) used 77 vCPU-minutes.", "A calculation may also rest on runs that weren't added for it."]}}